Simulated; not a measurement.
{"formula": "CsSrNpCl6", "space_group": "P-31c", "property": "magnetic ground state among collinear orders", "method": {"name": "r²SCAN+rVV10", "program": "dft", "known_error": "On compounds of Ce, Yb and the actinides in our tests, it told rightly whether a magnet has a net moment or is an antiferromagnet in 29 of 41, and gave moments to 30 of 43 that have no magnetic order."}, "notes": ["The moments are spins alone, and a site's is that within a sphere whose radius is about 0.4 of its atom's shortest bond.", "A partly filled 5f shell has several states in r²SCAN, and a calculation can end in one that is up to 0.1 eV per atom above the lowest, with another gap and another ranking of the magnetic orders.", "The moments on neptunium are the spins alone, without the orbital moment, which opposes the spin and is usually as large or larger. The real moments on neptunium, and their order, may be quite different, or they may vanish.", "This is the lowest state found from nine collinear starts.", "r²SCAN puts the filled 5f levels of neptunium too high and the empty ones too low, so the real gap may be much wider than r²SCAN's, as it was by 1.5 to 2 eV in our tests of three dioxides."], "caution": "Some of these results are doubtful; see the notes after them.", "values": {"magnetic_order": "ferromagnetic", "kind_of_order_is_decided_in_this_method": false, "net_moment_μB_per_formula_unit": 4.0, "magnetisation_T": 0.14, "site_moments_μB": {"Np": 3.69}}, "structure": {"cell": {"a": 7.509, "c": 13.773}, "sites": [["Cs", "2b", 0, 0, 0], ["Sr", "2c", "1/3", "2/3", 0.25], ["Np", "2d", "2/3", "1/3", 0.25], ["Cl", "12i", 0.0131, 0.3897, 0.6362]], "relaxed_in": "r²SCAN+rVV10", "starting_structure": "a calculated one from the Alexandria database"}, "ground_state": {"method": "r²SCAN+rVV10", "program": "dft", "energy_above_hull_meV_per_atom": null}, "notes_on_the_results": {"notes": ["The magnetic order is undecided, since the lowest states are too close to rank with confidence. One of them has opposed spins and no net moment, and the values are for another. The spins lie 7.5 Å or more apart and hardly couple, so they would be paramagnetic at all but the lowest temperatures.", "An order of the f orbitals strains the crystal by up to 1.1% and shifts atoms by up to 0.05 Å, which is averaged out in the structure that is given.", "The f electrons can settle in several states here, and a plain start needn't reach the lowest. So after a first relaxation and search of the magnetic orders, the DFT code searched for it, on coarse settings and with no symmetry imposed. The r²SCAN+rVV10 structure and order were then found again, starting from that search's orbitals, which have less symmetry than the structure that is given, as the final ones may. A lower state may still exist, as in a larger cell. The starts and orders that this record tells of are the second search's. Each search of the orbitals was also tried with a negligible U, of 10⁻⁶ eV, which can change where it ends. The crystal isn't compared with competing phases, since their orbitals weren't searched in that way. The ground state wasn't run with spin–orbit coupling."]}}